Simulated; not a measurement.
{"material": "amorphous Hf₃₁Al₃₀Si₂₁Y₁₈ oxide", "nominal_atomic_percent": {"Al": 10.87, "Hf": 11.23, "O": 63.77, "Si": 7.61, "Y": 6.52}, "how_its_cells_were_made": "The learned potential PET-MAD-S 1.6 cooled 6 melts of about 100 atoms (starting temperature 4200 to 4400 K) at 93 to 98 K/ps, with its pressure corrected to DFT's, to 45% of their starting temperature, and then to 300 K in a few ps. VASP, in r²SCAN+rVV10 without spin, then relaxed each glass's atoms and volume at 0 K. Springs kept the hot anions from pairing. So fast a quench leaves more disorder than a real glass has, and the composition may really crystallise or unmix.", "cell": "Number 3 of 6. One cell's values scatter about the glass's.", "atoms_in_the_cell": {"Al": 10, "Hf": 11, "O": 62, "Si": 8, "Y": 6}, "structure": {"method": "A learned potential's quench, last relaxed in r²SCAN+rVV10 by our DFT code.", "cubic_cell_side_angstrom": 10.776, "positions_angstrom": {"Al": [[4.15, 4.39, 4.44], [0.2, 1.76, 6.83], [8.93, 5.32, 1.67], [2.18, 6.08, 8.91], [0.21, 0.36, 4.01], [0.91, 6.45, 1.05], [10.76, 7.64, 3.85], [6.54, 6.4, 0.51], [5.6, 9.21, 1.79], [9.66, 4.6, 6.83]], "Hf": [[9.47, 5.9, 9.59], [8.8, 2.14, 2.82], [9.91, 8.75, 0.6], [9.84, 9.99, 8.52], [4.81, 0.15, 7.3], [2.05, 9.22, 9.71], [7.38, 0.86, 0.17], [5.62, 1.21, 3.74], [6.16, 2.91, 8.71], [4.1, 0.85, 10.38], [0.51, 4.12, 3.7]], "O": [[4.22, 2.36, 7.58], [1.44, 0.66, 2.67], [0.83, 5.93, 10.04], [2.95, 7.54, 9.44], [9.57, 2.77, 6.26], [6.92, 1.52, 2.18], [0.81, 9.35, 3.92], [9.25, 4.42, 0.19], [2.55, 5.86, 1.27], [6.31, 8.16, 0.52], [7.03, 2.11, 7.05], [9.52, 7.55, 5.11], [7.46, 6.35, 9.78], [7.1, 6.94, 6.26], [5.77, 9.18, 7.45], [9.19, 0.06, 3.6], [5.73, 0.78, 9.02], [2.52, 4.81, 5.08], [2.96, 10.17, 0.47], [9.39, 8.09, 9.57], [3.42, 1.88, 1.37], [0.55, 0.39, 5.77], [8.13, 10.35, 9.56], [1.57, 2.78, 7.18], [9.83, 6.68, 0.84], [0.12, 4.99, 5.58], [1.72, 6.35, 7.28], [1.45, 7.22, 4.93], [1.02, 2.88, 0.95], [10.29, 1.14, 8.3], [0.83, 9.12, 8.02], [4.9, 5.75, 0.52], [7.35, 5.85, 1.91], [7.54, 2.24, 4.49], [5.28, 5.26, 5.49], [9.37, 4.1, 2.88], [4.23, 7.88, 2.19], [5.08, 2.79, 10.41], [5.63, 10.62, 0.63], [6.25, 4.79, 7.91], [4.62, 10.26, 3.07], [1.14, 8.24, 1.04], [8.35, 9.94, 1.28], [8.61, 8.91, 7.19], [4.34, 5.32, 3.01], [9.32, 6.31, 7.41], [2.99, 4.48, 8.83], [3.67, 9.63, 5.92], [2.16, 3.25, 3.13], [0.39, 6.07, 2.85], [9.21, 1.57, 0.98], [4.6, 2.71, 4.27], [2.54, 2.16, 9.61], [6.93, 9.18, 3.29], [3.33, 10.48, 8.7], [7.77, 2.44, 9.75], [9.98, 4.21, 8.48], [0.15, 10.11, 10.31], [5.85, 0.21, 5.46], [10.59, 2.17, 3.88], [7.91, 4.45, 5.99], [9.53, 8.38, 2.71]], "Si": [[1.94, 2.08, 2.02], [1.55, 5.85, 5.8], [7.95, 2.75, 5.95], [8.44, 9.57, 2.87], [4.03, 6.29, 1.81], [2.8, 2.93, 8.19], [6.53, 5.36, 6.45], [8.7, 7.48, 6.45]], "Y": [[3.34, 3.89, 0.27], [1.64, 9.16, 6.07], [10.18, 2.64, 10.1], [5.6, 8.85, 5.24], [6.98, 8.51, 9.16], [2.57, 9.49, 2.44]]}}, "density": {"method": "The volume that VASP's r²SCAN+rVV10 gave after the learned potential's quench.", "known_error": "It was 4% from the measured density (root mean square) in 45 oxide glasses and dense films.", "g_per_cm3": 5.29}, "thermal_conductivity": {"method": "Calculated by the harmonic theory of Allen and Feldman, in r²SCAN+rVV10 without spin, by our plane-wave PAW DFT code. That relaxed the cell's atoms again at its volume, to 0.003 eV/Å, and found its force constants by perturbation theory, at 500 eV and Γ. They were interpolated to 4×4×4 wavevectors, with the long-ranged forces of the Born charges. A mode's diffusivity sums its couplings to the others by the heat flux, and we gave that sum's delta function a Gaussian's standard deviation of 1.4 meV, which is four spacings of the lower half of the modes. The modes have Bose–Einstein statistics, and the structure is frozen at every temperature. Anharmonicity, the long free paths of sound waves, any electrons' heat and a film's interfaces are left out.", "known_error": "It usually reads low, and it failed its check on films. For about 55 bulk oxide glasses at room temperature, it gave a median 0.8 of the measured value, and 0.65 to 1.1 for eight in ten. About a quarter of those were measured as diffusivities, which we multiplied by our own heat capacities. For 19 oxide and nitride films the median was 0.8 too, but that range was 0.5 to 1.6, and it predicted the changes between one laboratory's films no better than assuming none. In–Zn and In–Ga–Zn oxides read 0.45 to 0.75, and no oxide of Hf or Zr could be checked. Other temperatures are nearly unchecked, and the cold values can be much lower still, as Si₃N₄'s was at 100 K.", "at_300_k_w_per_m_k": 0.774, "along_x_y_and_z_at_300_k_w_per_m_k": [0.792, 0.757, 0.773], "by_temperature_w_per_m_k": {"100 K": 0.371, "150 K": 0.52, "200 K": 0.632, "250 K": 0.714, "300 K": 0.774, "400 K": 0.851, "500 K": 0.894, "600 K": 0.921}}, "dielectric_response": {"method": "Perturbation theory in r²SCAN+rVV10 by our DFT code, on a shifted 2×2×2 mesh, with the ions' part from the harmonic modes at Γ. One soft mode can dominate that part in a cell.", "known_error": "These weren't themselves checked against measurements. In 356 oxide cells both constants were a median 2% above those of a method in VASP, whose static constant erred by about 25% against measured oxides. That one was 1.6 to 1.8 times too high for five of nine films with much La or Zr, and only 0.4 to 0.6 of the four highest measured constants, those of Nb₂O₅, SrTa₂O₆, LaLuO₃ and a bismuth borate.", "electronic_dielectric_constant": 3.23, "static_dielectric_constant": 11.2, "mean_born_charges_e": {"Al": 2.91, "Hf": 4.48, "O": -2.04, "Si": 3.24, "Y": 3.71}}, "run_times": ["r²SCAN+rVV10 relaxation, perturbation theory with a field and Allen–Feldman sums in our DFT code (97 atoms): 543 s on 16 vCPUs (AMD EPYC)."]}